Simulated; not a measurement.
{"formula": "Zn2SnO4", "space_group": "P4_122", "property": "point defect", "of": {"defect": "Sn on Zn's site", "site": ["Zn", "4a", 0, 0.2249, 0]}, "method": {"name": "HSE06 supercell at one k-point, with the atoms relaxed from where r²SCAN left them after a search in PBEsol, and corrected for its size, with r²SCAN's changes of energy in a larger supercell of 280 atoms", "program": "VASP 6.6.1, with our DFT code for the band gap and the permittivities, and pydefect 0.10.1 for the correction", "known_error": "This sort of defect wasn't checked systematically, but donors' levels deeper than 0.1 eV were 0.3 eV from measured ones on average, and anion vacancies' 0.5 eV; those tests had no larger supercell and no relaxation in the hybrid."}, "notes": ["Only the nearest neighbours are listed, so longer bonds may be left out. An element's sites are numbered in the order in which the structure lists them.", "The remaining notes are on the crystal's structure and ground state.", "The gap of an oxide of Zn, Cd, In or tetravalent Sn in r²SCAN is often half the real one."], "caution": "Some of these results are doubtful; see the notes after them.", "values": {"host_band_gap_eV": 3.32, "stable_charges": [2, 1, 0], "further_charges_may_be_stable": true, "transition_levels": [{"charges": "+2/+1", "above_valence_band_eV": 3.21, "below_conduction_band_eV": 0.11, "kind": "shallow donor"}, {"charges": "+1/0", "above_valence_band_eV": 3.29, "below_conduction_band_eV": 0.03, "kind": "shallow donor"}]}, "structure": {"cell": {"a": 6.133, "c": 8.615}, "sites": [["Zn", "4a", 0, 0.2249, 0], ["Zn", "4c", 0.2538, 0.2538, 0.375], ["Sn", "4b", 0.5, 0.234, 0], ["O", "8d", 0.0102, 0.2554, 0.7561], ["O", "8d", 0.2574, 0.4776, 0.9901]], "relaxed_in": "r²SCAN", "starting_structure": "a calculated one from the Alexandria database"}, "ground_state": {"method": "r²SCAN", "program": "our DFT code", "energy_above_hull_meV_per_atom": 8, "magnetic_order": "none"}, "notes_on_the_results": {"notes": ["Charges from +2 to 0 were calculated, in a supercell of 112 atoms whose images lie 12.2 Å apart. There, at one mean-value k-point, away from Γ, VASP relaxed 19 defect structures with PBEsol, and then, with r²SCAN, the best at each charge that the defect held. A relaxation stops, often at its first step in the second functional, once it is predicted to gain under 4 meV more in the first or 8 meV in the second, and that gain is counted. One that runs out of steps may have up to 50 meV left. The size correction (after Kumagai and Oba) uses a static permittivity of 11.0. Each of two sites of Zn had its own search through the charges. The numbers here are for the site Zn1, on which the defect costs least in r²SCAN, to within 0.05 eV, at a charge of +2.", "VASP then relaxed the perfect cell and two of the defect's structures in HSE06, on the same lattice. The perfect cell's atoms moved by up to 0.02 Å, which gained 0.13 eV, and the defect's structures were given the same moves beforehand. The valence-band top is the perfect cell's highest level, moved by r²SCAN's step from its k-point to the true top. The gap of 3.32 eV is HSE06's by our DFT code on r²SCAN's structure, plus the 0.06 eV by which relaxing widened it at the cell's k-point. These values leave out spin–orbit coupling, which hardly changes the ground state's gap.", "With r²SCAN, VASP also relaxed the states that are stable or nearly so in a larger supercell, of 280 atoms whose images lie 16.2 Å apart, and corrected them likewise. That changed their energies by −0.05 eV at +2. HSE06 wasn't run in that cell, and its energies at those charges are given the same changes.", "As the Fermi level rises through the gap, the defect's charge goes from +2 to +1, then 0. (+2/+1) is shallow: no deeper state of its electron was found, and a hydrogen-like model with a calculated band mass of 0.25 free-electron masses binds it by roughly 0.11 eV. (+1/0) is shallow: no deeper state of its electron was found, and a hydrogen-like model with a calculated band mass of 0.25 free-electron masses binds it by roughly 0.028 eV. No negative state was found to be stable in the gap.", "Counting from the valence-band top, the study from r²SCAN's energies, in HSE06's gap of 3.26 eV on r²SCAN's structure, has (+2/+1) shallow, about 0.11 eV from the conduction-band bottom by a hydrogen-like model; (+1/0) shallow, about 0.028 eV from the conduction-band bottom by a hydrogen-like model.", "At a charge of +2, it has 6 O at 2.03 to 2.11 Å, where Zn had 6 O at 2.05 to 2.21 Å.", "In HSE06 some of the charge is in a band at a charge of +1, so that state is left out.", "The defect's own relaxation in HSE06 gained 0.02 eV at +2.", "No run was made at a negative charge, since the search stops where PBEsol shows no level of the defect's own for more electrons, so such a state isn't ruled out.", "The levels on the other site are only for information, and are from r²SCAN's energies in the first supercell, counted from HSE06's valence-band top. On Zn2 it costs 0.73 eV more in mid-gap, and has (+2/+1) at 2.50 eV; (+1/0) not settled. So a lower state on another site may have been missed.", "These further numbers aren't settled. A state at a charge of +1 isn't counted, since some of the charge is in a band. If it is counted, then by HSE06's own states, at +2 and +1, (+2/+1) lies 0.03 eV inside the conduction band. The energy of so spread an electron depends on the cell. At its one k-point, the perfect crystal's lowest empty level lies 0.65 eV above the conduction-band bottom, and the electron gains up to 0.10 eV by exchange with itself.", "A shallow level's depth isn't the hybrid's own, since the model takes its mass and permittivity from the study in r²SCAN. HSE06 often makes so wide a gap too narrow, by a few tenths of an eV or, in the widest, by over 2 eV, so levels may lie further from one edge or both than is given, and one just inside the true gap may be missed."]}, "run_times": {"this_property": ["Our DFT code, HSE06 single point with band energies (28 atoms, 32 k-points, bands at 2 k-points): 2.3 min on 16 vCPUs (AMD EPYC).", "Our DFT code, r²SCAN single point with band energies (28 atoms, 64 k-points, bands at 4 k-points): 20 s on 4 vCPUs (AMD EPYC).", "Our DFT code, r²SCAN DFPT Γ-point phonons, permittivity and Born charges with their ground state (28 atoms, 54 k-points, further k-points of its own for the field's response): 2.7 min on 16 vCPUs (AMD EPYC).", "pydefect, finite-size charge corrections, 19 runs: 2 to 4 s each on 4 vCPUs, summing to 52 s.", "Its runs, timed or not, include those on the perfect crystal, and the semilocal search for the defect's structures."]}}